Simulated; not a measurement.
{"formula": "ScSe5", "space_group": "Cmcm", "property": "relaxed structure and formation energy", "method": {"name": "r²SCAN+rVV10", "program": "dft", "known_error": "On layered crystals in our tests, it missed measured formation enthalpies by 0.08 eV per atom and volumes by 1.9% on average. Its competing phases and elements may have used one too. Put on one zero, their energies agreed within 0.13 meV per atom in nine of ten, but about one magnetic run in fifty ended in another state."}, "notes": ["The hull is built from a list of measured and predicted phases of these elements, in the same method. Most of those were relaxed by a learned potential and then loosely by DFT, which in a few left the potential's cell as it was.", "In our tests the cohesive energies of 22 transition metals missed by 0.4 eV per atom on average, and a compound carries its elements' errors in proportion.", "The states at the Fermi level are averaged over about 0.1 eV.", "A label such as Se1 counts that element's sites, in the structure's order.", "The formation energy is relative to hcp Sc (ferromagnetic in r²SCAN+rVV10, unlike the real metal; the moments lower that metal by about 40 meV per Sc atom) and trigonal Se.", "Our list of phases has no other structure of this formula, so none was compared."], "caution": "Some of these results are doubtful; see the notes after them.", "values": {"formation_energy_eV_per_atom": -0.696, "energy_above_hull_meV_per_atom": 128, "cohesive_energy_eV_per_atom": 3.65, "band_gap_eV": 0.0, "states_at_fermi_level_per_eV_per_atom": 0.22, "unenhanced_sommerfeld_coefficient_mJ_per_K2_per_mol_of_atoms": 0.52, "density_g_per_cm3": 4.73, "volume_Å3_per_atom": 25.71, "magnetic_order": "none", "dimensions_of_bonding": 2, "is_polar": false, "nearest_neighbours_Å": {"Se–Se": 2.32, "Sc–Se": 2.7}, "neighbours": {"Sc": "8 Se (2 at 2.70, 2 at 2.75 and 4 at 2.77 Å) and 2 Sc at 3.52 Å", "Se1": "2 Sc at 2.70 Å and 4 Se at 2.94 Å", "Se2": "4 Se (2 at 2.53 and 2 at 2.94 Å) and 1 Sc at 2.75 Å", "Se3": "1 Se at 2.32 Å and 2 Sc at 2.77 Å"}, "lowest_mixture_of_other_formulas": [{"formula": "Se", "share_of_atoms": 0.583}, {"formula": "Sc2Se3", "space_group": "Fddd", "share_of_atoms": 0.417, "formation_energy_eV_per_atom": -1.976, "structure_is_from": "the Materials Project"}], "energy_above_that_mixture_meV_per_atom": 128}, "structure": {"cell": {"a": 3.52, "b": 14.296, "c": 12.259}, "sites": [["Sc", "4c", 0, 0.1765, 0.25], ["Se", "4c", 0, 0.82, 0.25], ["Se", "8f", 0, 0.2835, 0.0632], ["Se", "8f", 0, 0.449, 0.6554]], "relaxed_in": "r²SCAN+rVV10", "before_relaxation": {"source": "a calculated one from the Alexandria database", "space_group": "Cmcm", "cell": {"a": 3.561, "b": 15.68, "c": 12.372}, "sites": [["Sc", "4c", 0, 0.1773, 0.25], ["Se", "4c", 0, 0.8091, 0.25], ["Se", "8f", 0, 0.2777, 0.0666], ["Se", "8f", 0, 0.4385, 0.6556]]}}, "notes_on_the_results": {"notes": ["A learned potential took the relaxation's first steps, and DFT finished it. Its relaxation looked for no distortion of lower symmetry, except any that an order of spins or orbitals brings. A separate calculation of its harmonic phonons, in the same method, gave an imaginary mode. That may mean that the crystal would distort at 0 K, but in a metal or a magnet it can also be only an error of that calculation. These values are for the structure as given.", "Through its 8 Se, Sc shares faces with 2 Sc.", "The strongest bonds, judged by their lengths, form layers, and the shortest contact between those is Se–Se at 3.92 Å.", "No lower state came from starting with parallel or opposed spins.", "Its electrons could fill whole bands, but these overlap the next by at least 1.44 eV."]}, "run_times": {"relaxation_and_ground_state": ["The learned potential PET-MAD, first guess at the structure, which DFT may not use (12 atoms): 12 s on 4 vCPUs (Intel Xeon).", "r²SCAN+rVV10 single point, 5 runs (12 atoms): from 12 s (40 k-points, spin-polarised) to 33 s (135 k-points, spin-polarised, light settings) on 4 vCPUs, summing to 98 s.", "r²SCAN+rVV10 single point, 3 runs (spin-polarised, light settings): from 11 s (12 atoms, 135 k-points) to 73 s (24 atoms, 72 k-points) on 16 vCPUs, summing to 1.7 min.", "r²SCAN+rVV10 single point, 2 runs (24 atoms, 72 k-points, spin-polarised, light settings): 3 to 4 s each on one H100 GPU.", "r²SCAN+rVV10 relaxation (12 atoms, 144 k-points, 11 steps): 55 s on 4 vCPUs (AMD EPYC 9R45).", "r²SCAN+rVV10 relaxation (12 atoms, 324 k-points, 7 steps): 52 s on 16 vCPUs (Intel Xeon).", "r²SCAN+rVV10 single point with band energies (12 atoms, 180 k-points, bands at 153 k-points): 39 s on 4 vCPUs (AMD EPYC 9R45).", "Together these used 54 vCPU-minutes and 7 s of an H100."]}}